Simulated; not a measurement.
{"formula": "Ti2PtAgAl2", "space_group": "P-6m2", "property": "a calculation that gave no result", "of": {"calculation": "magnetocrystalline anisotropy", "settings": {"functional": "r2SCAN", "self-consistent": false}}, "method": {"name": "magnetocrystalline anisotropy, for the crystal as relaxed in r²SCAN", "program": "dft"}, "notes": ["The remaining notes are on the crystal's structure and ground state.", "r²SCAN can give a metal moments that are too large, or that the real one lacks, and can choose the wrong order."], "caution": "The crystal's structure or ground state is in some doubt; see the notes after the results.", "structure": {"cell": {"a": 4.411, "c": 5.68}, "sites": [["Ti", "2g", 0, 0, 0.2403], ["Pt", "1c", "1/3", "2/3", 0], ["Ag", "1f", "2/3", "1/3", 0.5], ["Al", "1d", "1/3", "2/3", 0.5], ["Al", "1e", "2/3", "1/3", 0]], "relaxed_in": "r²SCAN", "starting_structure": "a calculated one from the Open Quantum Materials Database"}, "ground_state": {"method": "r²SCAN", "program": "dft", "energy_above_hull_meV_per_atom": 67, "magnetic_order": "ferromagnetic", "kind_of_order_is_decided_in_this_method": false}, "notes_on_the_results": {"notes": ["The anisotropy is not settled, since the spins' response to spin–orbit coupling could not be solved.", "The remaining notes are on the crystal's structure and ground state.", "The magnetic order is undecided, since the lowest states are too close to rank with confidence."]}, "run_times": {"this_calculation": ["r²SCAN single point with force-theorem magnetic anisotropy, stopped by an error (6 atoms, 567 k-points, spin-polarised): 25 s on 16 vCPUs (AMD EPYC)."]}}